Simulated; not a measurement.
{"step": "cyclo[CCHCHCHCHCH]* → cyclo[CCCHCHCHCH]* + H*", "face": "Mo(321)", "about": "Part of a network of reactions for the thermal atomic layer deposition of Mo on itself. The slab was cut from the crystal at rev-vdW-DF2's lattice (a = 3.149 Å), and is 8.2 Å thick, with its lowest 45% of atoms held. It has narrow (110) terraces, between close-packed steps. In rev-vdW-DF2's tests of this slab with Cl, CO and an adatom, a finer k-mesh than the energies' moved an energy of adsorption by up to 0.02 eV (0.9%), a wider cell (where the site was the same) by 0.010 eV (0.5%), and more held layers by 0.007 eV (0.4%), where the percentages are of those energies' mean size.", "method": "Plane-wave PAW DFT in our DFT code. rev-vdW-DF2 made the structures and vibrations, from starts that learned potentials proposed, and r²SCAN+rVV10, optB88-vdW and RPBE are single points on those structures. optB88-vdW is close kin to rev-vdW-DF2, so their agreement shows little, and RPBE has no dispersion, so it binds large fragments too weakly. A star marks what is adsorbed. Each fragment is alone in its cell on a clean face, where a film that grows is crowded and rough. Energies are electronic, with no zero-point energy unless they say so. The slab is Mo66, with its lowest 30 atoms held, in a cell of 1.11 nm² by 25 Å, with a dipole correction. Its k-mesh is 2×2 shifted for structures and 3×3 for energies, which are extrapolated from a Gaussian smearing of 0.2 eV. Each energy had a search for lower electronic states. rev-vdW-DF2's also tested for a magnet, and the other methods have spin only where it found one. Wavenumbers are with the slab held still, so by the reduced mass the stretch of a bond to one of its atoms is too low, by up to about half where that atom is much the lighter. Reactants and products are each at their lowest found, and apart, from runs that aren't among those timed here. Atoms count as bonded within 1.22 times the sum of their covalent radii plus 0.1 Å, and hollows of different stacking aren't told apart.", "search": "The learned potential PET-MAD began 18 scans and 40 guesses with the bonds half made, and refined the lowest, which it also tried at 24 other places. Another learned potential climbed from 32 copies of the lowest tops. DFT tried 4 of the lowest paths, and a lower one may exist. Moves between sites and conformers are taken to be faster than the step. One calculator jumped between all these structures, which is the likely cause of any warning on its trajectory's energy.", "known_errors": ["Against 15 barriers of small molecules on Ru, Rh, Ir and NiAl, derived from measurements (three are those of functionals that match molecular beams, one of them RPBE), the mean absolute error was 0.41 eV (46% of the mean size) in rev-vdW-DF2, 0.50 (55%) in r²SCAN+rVV10, 0.35 (39%) in optB88-vdW and 0.16 (18%) in RPBE. On average rev-vdW-DF2 put the 7 from the gas 0.56 eV (77%) too low, the 5 splittings on the surface 0.29 eV (31%) too low and the 3 recombinations 0.28 eV (22%) too high. In rev-vdW-DF2, 29 differences between them of over 0.2 eV (0.87 on average) were 58% off, and 86% had the right sign. So rev-vdW-DF2 missed our pass mark (0.2 eV and 25%, with differences under 50% off and 85% right in sign). RPBE met it. Trends between faces are barely tested. No measured case had a halogen, a precursor or a large ligand, or was on Mo or a silicide.", "A random 162 steps were searched again on PET-MAD alone, about three times as hard and from another seed. In rev-vdW-DF2 its top was over 0.1 eV lower (about 14% of a typical barrier) in 24, and that much higher in 11. Only 10 of the lower ones were converged saddles that lead to the products, and those were at most 0.5 eV lower.", "As a test of the program alone, VASP made r²SCAN+rVV10 single points on the same structures for 1099 steps of smaller fragments without spin. Its barriers differed from our DFT code's by a mean 0.004 eV (0.6% of their mean size), and by at most 0.03."], "outcome": "The top is a saddle that was converged on DFT's forces, with a negative curvature along its mode. DFT relaxations from its two sides gave the structures before and after it. Those could stop at 0.05 eV/Å, so either may be a shelf and no true minimum.", "top_above_the_reactants_eV": {"rev-vdW-DF2": 0.51, "r²SCAN+rVV10": 0.54, "optB88-vdW": 0.56, "RPBE": 0.51, "range": "0.05 eV, 9% of their mean size (0.05 eV without RPBE)"}, "reaction_energy_eV": {"rev-vdW-DF2": -0.59, "r²SCAN+rVV10": -0.66, "optB88-vdW": -0.59, "RPBE": -0.59, "range": "0.07 eV, 12% of their mean size (0.07 eV without RPBE)", "signs": "agree"}, "rates": {"about": "By transition-state theory, at kT/h over the highest in free energy of the top and the two sides, with no tunnelling, diffusion or count of equivalent paths. Where two fragments meet, a constant is per site, and is to be multiplied by both coverages. The adsorbate's atoms vibrate harmonically on a rigid slab, with imaginary modes and those under 50 cm⁻¹ raised to that, which understates the entropy of what is loosely bound.", "°C": [200, 300, 400], "forward": {"rev-vdW-DF2_zero_point_change_to_the_top_eV": -0.15, "rev-vdW-DF2_prefactor_over_the_top_at_300_°C_per_s": "1.4e+13", "log10_rate_constant_per_s": {"rev-vdW-DF2": [9.2, 10.0, 10.5], "r²SCAN+rVV10": [8.9, 9.7, 10.3], "optB88-vdW": [8.7, 9.5, 10.1], "RPBE": [9.2, 10.0, 10.5], "range": [0.5, 0.5, 0.4], "range_without_RPBE": [0.5, 0.5, 0.4]}}, "backward": {"rev-vdW-DF2_zero_point_change_to_the_top_eV": -0.05, "rev-vdW-DF2_prefactor_over_the_top_at_300_°C_per_s": "5.3e+12", "log10_rate_constant_per_s": {"rev-vdW-DF2": [1.5, 3.5, 4.9], "r²SCAN+rVV10": [0.4, 2.6, 4.2], "optB88-vdW": [1.0, 3.1, 4.5], "RPBE": [1.5, 3.5, 4.9], "range": [1.1, 0.9, 0.7], "range_without_RPBE": [1.1, 0.9, 0.7]}}}, "in_rev-vdW-DF2": {"apart": {"cyclo[CCHCHCHCHCH]*": "C to 3 Mo; C to 1 Mo (×3); C to 2 Mo (×2); H to 1 Mo", "cyclo[CCCHCHCHCH]*": "C to 3 Mo; C to 4 Mo; C to 1 Mo (×4)", "H*": "H to 2 Mo"}, "along_the_path": {"before": {"eV_against_the_top_on_the_structures_mesh": -0.51, "parting_C10–H11_Å": 1.15, "bonded": "C to 3 Mo; C to 1 Mo (×3); C to 2 Mo (×2); H to 1 Mo"}, "top": {"eV_against_the_top_on_the_structures_mesh": 0.0, "parting_C10–H11_Å": 1.59, "bonded": "C to 4 Mo; C to 1 Mo (×3); C to 2 Mo (×2); H to 1 Mo"}, "after": {"eV_against_the_top_on_the_structures_mesh": -0.66, "parting_C10–H11_Å": 2.54, "bonded": "C to 4 Mo; C to 1 Mo (×3); C to 2 Mo; C to 3 Mo; H to 3 Mo"}}, "at_the_top": {"bonds_to_the_slab_Å": {"C1–Mo(s)": [2.22, 2.29, 2.49, 2.6], "C2–Mo(s)": [2.33], "C4–Mo(s)": [2.31], "C6–Mo(s)": [2.46, 2.59], "C8–Mo(s)": [2.26], "C10–Mo(s)": [2.22, 2.35], "H11–Mo(s)": [1.87]}, "own_bonds_Å": {"C1–C2": 1.46, "C2–C4": 1.41, "C4–C6": 1.44, "C6–C8": 1.47, "C1–C10": 1.51, "C8–C10": 1.46}, "bader_charge_e": -1.68, "bader_charges_e": {"C1": -0.56, "C2": -0.16, "C4": -0.15, "C6": -0.21, "C8": -0.18, "C10": -0.4}, "work_function_eV": {"clean": 4.45, "with_it": 4.05}, "d_band_centre_of_the_bonded_atoms_when_clean_eV": -0.2, "largest_move_of_a_slab_atom_Å": 0.16, "wavenumbers_cm-1": "1012i 127 165 188 208 292 316 386 467 526 564 602 666 721 731 789 798 834 899 933 1001 1069 1090 1149 1254 1290 1352 1366 1392 3001 3037 3054 3083", "structure_Å": "C1 0.00 0.00 0.43; C2 0.11 -1.01 1.47; H3 1.06 -1.52 1.65; C4 -1.03 -1.26 2.28; H5 -1.03 -2.03 3.05; C6 -2.16 -0.37 2.14; H7 -2.99 -0.55 2.83; C8 -2.01 0.97 1.57; H9 -2.48 1.83 2.07; C10 -0.96 1.16 0.58; H11 0.18 2.24 0.84; Mo(s) 0.52 -1.13 -1.49; Mo(s) -1.53 0.76 -1.53; Mo(s) 1.45 1.26 -0.67; Mo(s) -1.57 -1.90 0.13; Mo(s) -3.47 0.06 0.10; Mo(s) -0.56 3.13 -0.63"}}, "run_times": ["a search for a fragment's poses with the learned potential PET-MAD (77 atoms): 728 s on 16 vCPUs (Intel Xeon).", "a search for a step's saddles with the learned potential PET-MAD (77 atoms): 1,140 s on 16 vCPUs (Intel Xeon).", "rev-vdW-DF2 search for a saddle and its ends in our DFT code, with the learned potential PET-MAD choosing the steps, 2 runs (77 atoms): 853 to 910 s each on 16 vCPUs (AMD EPYC, Intel Xeon).", "rev-vdW-DF2 relaxation of a slab in our DFT code (66 atoms): 29 s on 16 vCPUs (AMD EPYC).", "rev-vdW-DF2 single point on a slab in our DFT code, with a search for lower electronic states, 3 runs (66 to 77 atoms): 16 to 300 s each on 16 vCPUs (AMD EPYC).", "r²SCAN+rVV10 single point on a slab in our DFT code, with a search for lower electronic states, 2 runs (66 to 77 atoms): 117 to 141 s each on 16 vCPUs (AMD EPYC).", "optB88-vdW single point on a slab in our DFT code, with a search for lower electronic states, 2 runs (66 to 77 atoms): 36 to 92 s each on 16 vCPUs (AMD EPYC).", "RPBE single point on a slab in our DFT code, with a search for lower electronic states, 2 runs (66 to 77 atoms): 34 to 83 s each on 16 vCPUs (AMD EPYC).", "searches for saddles and their ends with a learned potential, and not DFT (77 atoms): 29 s on one shared H100.", "rev-vdW-DF2 force constants of an adsorbate by finite differences in our DFT code, 2 runs (77 atoms): 431 to 659 s each on 16 vCPUs (AMD EPYC)."]}